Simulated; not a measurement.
{"formula": "Sc3AsTe2", "space_group": "C2/m", "property": "Bader charges", "method": {"name": "r²SCAN, with Bader's analysis of the density", "program": "our DFT code", "known_error": "In our tests on over 100 crystals, our DFT code's and VASP's mean charges of an element differed by 0.01 e in the median, and by about 0.3 e at most, in perchlorates, where our DFT code's match a calculation with all the electrons."}, "notes": ["Sites are numbered by element in the order of the structure's list, and are given only where an element's atoms differ by 0.05 e or more.", "A Bader charge is not an oxidation state: in a salt it's usually smaller, and in an alloy it also counts how the atoms share the space.", "Our own script averages the atoms' charges, and gives any maximum of the density on a bond between two like atoms of a non-metal or metalloid to those atoms.", "Electrons between the atoms, as in an electride, count as an atom's unless the density has a maximum there.", "The values leave out spin–orbit coupling."], "structure": {"cell": {"a": 7.028, "b": 12.148, "c": 7.101, "beta": 109.28}, "sites": [["Sc", "4i", 0.286, 0, 0.7832], ["Sc", "8j", 0.2463, 0.3213, 0.7783], ["As", "4g", 0, 0.332, 0], ["Te", "2a", 0, 0, 0], ["Te", "2d", 0, 0.5, 0.5], ["Te", "4h", 0, 0.1599, 0.5]], "relaxed_in": "r²SCAN", "starting_structure": "a calculated one from the Alexandria database"}, "values": {"mean_charges_e": {"Sc": 1.58, "As": -1.97, "Te": -1.38}, "charges_of_unlike_sites_e": {"Te1": -1.42, "Te2": -1.36, "Te3": -1.36}, "mean_basin_volumes_Å3": {"Sc": 12.1, "As": 31.8, "Te": 37.5}}, "ground_state": {"method": "r²SCAN", "program": "our DFT code", "energy_above_hull_meV_per_atom": 41, "magnetic_order": "none"}, "run_times": {"this_property": ["Our DFT code, r²SCAN single point with Bader charges (12 atoms, 288 k-points): 17 s on 16 vCPUs (AMD EPYC)."]}}